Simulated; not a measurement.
{"formula": "ThTa2O7", "space_group": "C2/m", "property": "dielectric response", "method": {"name": "r²SCAN perturbation theory, at 0 K", "program": "dft", "known_error": "In our tests against measurements, in r²SCAN, electronic permittivities under 5, in transition metals' compounds, were typically 10% off (4 crystals), and static ones from 20 to 40 were 16% off (20, mostly measured at room temperature)."}, "notes": ["The indices and the reflectance, at normal incidence, hold well below the gap and above the vibrations, and the polarisability is by Clausius and Mossotti's relation. A single permittivity is a mean over directions, and the single index and the reflectance follow from the mean electronic permittivity. The principal indices are listed lowest first, and the birefringence is their spread.", "Tensors have x along a and y in the plane of a and b, and a Born tensor is that of the atom at its site's listed position, with a row for each direction of the field. An element's sites are numbered in the structure's order.", "The listed frequencies are harmonic, at Γ and transverse, with each degenerate set given once. Stability away from Γ wasn't calculated.", "The values leave out spin–orbit coupling.", "The remaining notes are on the crystal's structure and ground state.", "In a wide-gap oxide of Ti, V, Nb, Ta, Mo or W, the gap in r²SCAN is typically 0 to 15% below the measured edge of absorption, by our tests."], "caution": "Some of these results are doubtful; see the notes after them.", "values": {"static_permittivity": 30.1, "electronic_permittivity": 4.97, "ionic_permittivity": 25.1, "refractive_index": 2.23, "principal_refractive_indices": [2.136, 2.251, 2.3], "birefringence": 0.164, "reflectance_below_the_gap": 0.145, "electronic_polarisability_Å3_per_formula_unit": 17.0, "static_permittivity_tensor": [[20.0, 0, -1.8], [0, 47.5, 0], [-1.8, 0, 22.7]], "electronic_permittivity_tensor": [[4.6, 0, -0.13], [0, 5.29, 0], [-0.13, 0, 5.03]], "born_charges_e": [{"site": "Th", "mean": 5.87, "tensor": [[5.69, 0, -0.33], [0, 6.02, 0], [0.23, 0, 5.9]]}, {"site": "Ta1", "mean": 6.66, "tensor": [[5.62, 0, -0.11], [0, 7.67, 0], [-0.53, 0, 6.7]]}, {"site": "Ta2", "mean": 6.7, "tensor": [[5.59, 0, -0.17], [0, 7.96, 0], [-0.47, 0, 6.56]]}, {"site": "O1", "mean": -3.1, "tensor": [[-1.39, 0, -0.27], [0, -6.18, 0], [-0.21, 0, -1.73]]}, {"site": "O2", "mean": -2.91, "tensor": [[-1.33, 0, 0.34], [0, -5.76, 0], [0.39, 0, -1.62]]}, {"site": "O3", "mean": -2.7, "tensor": [[-2.18, 0, 1.17], [0, -2.97, 0], [1.15, 0, -2.94]]}, {"site": "O4", "mean": -2.82, "tensor": [[-3.22, 0, 0.09], [0, -2.73, 0], [0.03, 0, -2.52]]}, {"site": "O5", "mean": -2.64, "tensor": [[-2.83, 0, -0.62], [0, -1.06, 0], [-0.62, 0, -4.03]]}, {"site": "O6", "mean": -2.39, "tensor": [[-3.02, 0, 0.47], [0, -1.71, 0], [0.57, 0, -2.43]]}, {"site": "O7", "mean": -2.68, "tensor": [[-2.92, 0, -0.56], [0, -1.23, 0], [-0.56, 0, -3.89]]}], "infrared_active_frequencies_cm-1": [67, 89, 105, 128, 148, 169, 209, 216, 231, 265, 279, 293, 325, 330, 346, 374, 395, 410, 423, 458, 553, 586, 589, 598, 699, 759, 802], "permittivity_that_each_adds": [0.96, 0.45, 0.1, 1.64, 1.6, 0.15, 10.7, 0.03, 1.35, 0.03, 1.42, 1.55, 0.75, 0.44, 0.22, 0.41, 0.53, 0.06, 0.76, 0.71, 0.1, 0.22, 0.35, 0.38, 0.12, 0.05, 0.0], "other_optical_frequencies_cm-1": [54, 77, 87, 94, 104, 129, 140, 179, 195, 211, 212, 258, 272, 280, 314, 318, 342, 361, 399, 443, 448, 483, 572, 591, 596, 611, 659, 676, 744, 822], "highest_polar_longitudinal_frequency_cm-1": 828}, "structure": {"cell": {"a": 15.49, "b": 3.887, "c": 8.354, "beta": 96.01}, "sites": [["Th", "4i", 0.1877, 0, 0.1671], ["Ta", "4i", 0.3918, 0, 0.5198], ["Ta", "4i", 0.4289, 0, 0.1334], ["O", "4i", 0.0855, 0, 0.8891], ["O", "4i", 0.1069, 0, 0.4347], ["O", "4i", 0.3032, 0, 0.6651], ["O", "4i", 0.3051, 0, 0.0027], ["O", "4i", 0.3326, 0, 0.3073], ["O", "4i", 0.4435, 0, 0.8916], ["O", "4i", 0.4875, 0, 0.3587]], "relaxed_in": "r²SCAN", "starting_structure": "a calculated one from the Materials Project"}, "ground_state": {"method": "r²SCAN", "program": "dft", "energy_above_hull_meV_per_atom": 0, "magnetic_order": "none"}, "notes_on_the_results": {"notes": ["The k-mesh may be coarse for the vibrations. It wasn't refined further, since a small error in their forces would change the static permittivity by under 4%.", "Of the 25.1 that the ions add to the mean permittivity, 10.7 comes from the vibration at 209 cm⁻¹ (kinetic energy 85% O and 11% Ta). The lowest vibration that adds 0.1 or more is at 67 cm⁻¹ (95% Ta), and adds 0.96. The polar vibrations' mean frequency, weighted by what each adds and taken over inverse squares, is 177 cm⁻¹.", "The lowest optical vibration's kinetic energy is 88% Ta, and the highest one's 98% O.", "The structure's symmetry forbids piezoelectricity."]}, "run_times": {"this_property": ["r²SCAN DFPT Γ-point phonons, permittivity and Born charges with their ground state (20 atoms, 48 k-points, further k-points of its own for the field's response): 9.4 min on 4 vCPUs (AMD EPYC 7R43)."]}}